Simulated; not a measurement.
{"formula": "C6H6Cl2CuN4", "space_group": "P-1", "property": "Bader charges", "method": {"name": "r²SCAN+rVV10, with Bader's analysis of the density", "program": "our DFT code", "known_error": "In our tests on over 100 crystals, our DFT code's and VASP's mean charges of an element differed by 0.01 e in the median, and by about 0.3 e at most, in perchlorates, where our DFT code's match a calculation with all the electrons."}, "notes": ["Sites are numbered by element in the order of the structure's list, and are given only where an element's atoms differ by 0.05 e or more.", "A Bader charge is not an oxidation state: in a salt it's usually smaller, and in an alloy it also counts how the atoms share the space.", "Our own script averages the atoms' charges, and gives any maximum of the density on a bond between two like atoms of a non-metal or metalloid to those atoms.", "The remaining notes are on the crystal's structure and ground state.", "Another structure of this formula may hold other molecules, as an isomer does, and then isn't a form of the same compound.", "Without a U, the gap in r²SCAN+rVV10 of a compound with moments on an open d shell can be several times too narrow.", "r²SCAN+rVV10 can choose the wrong magnetic order, or give one to a crystal that really has none."], "caution": "The crystal's structure or ground state is in some doubt; see the notes after the results.", "structure": {"cell": {"a": 6.693, "b": 7.91, "c": 9.668, "alpha": 67.99, "beta": 71.57, "gamma": 90.39}, "sites": [["Cu", "2i", 0.2052, 0.4217, 0.0588], ["C", "2i", 0.2131, 0.1786, 0.3778], ["C", "2i", 0.2158, 0.1369, 0.5292], ["C", "2i", 0.2377, 0.2803, 0.576], ["C", "2i", 0.2614, 0.4598, 0.4676], ["C", "2i", 0.263, 0.4914, 0.3159], ["C", "2i", 0.2973, 0.6835, 0.195], ["N", "2i", 0.2356, 0.3528, 0.2728], ["N", "2i", 0.307, 0.6716, 0.045], ["N", "2i", 0.3491, 0.8189, 0.928], ["N", "2i", 0.3889, 0.9431, 0.8129], ["H", "2i", 0.1682, 0.7591, 0.231], ["H", "2i", 0.1922, 0.0734, 0.3354], ["H", "2i", 0.1984, -0.0054, 0.61], ["H", "2i", 0.236, 0.253, 0.6951], ["H", "2i", 0.281, 0.5751, 0.4992], ["H", "2i", 0.4478, 0.757, 0.1787], ["Cl", "2i", 0.1652, 0.1363, 0.0686], ["Cl", "2i", 0.2067, 0.5498, 0.8068]], "relaxed_in": "r²SCAN+rVV10", "starting_structure": "a measured one from the Crystallography Open Database"}, "values": {"mean_charges_e": {"Cu": 1.04, "C": 0.22, "N": -0.44, "H": 0.11, "Cl": -0.62}, "charges_of_unlike_sites_e": {"C1": 0.5, "C2": -0.01, "C3": -0.03, "C4": 0.0, "C5": 0.54, "C6": 0.32, "N1": -1.32, "N2": -0.46, "N3": -0.14, "N4": 0.16}, "mean_basin_volumes_Å3": {"Cu": 11.2, "C": 10.0, "N": 12.2, "H": 6.0, "Cl": 30.1}}, "ground_state": {"method": "r²SCAN+rVV10", "program": "our DFT code", "energy_above_hull_meV_per_atom": 330, "magnetic_order": "ferromagnetic", "kind_of_order_is_decided_in_this_method": false}, "notes_on_the_results": {"notes": ["The basins leave out 3% of the cell, where the density is under 0.001 electrons per bohr³.", "The remaining notes are on the crystal's structure and ground state.", "Another structure of this formula, in space group P2_1, lies 150 meV per atom below the crystal.", "The magnetic order is undecided, since the lowest states are too close to rank with confidence.", "The gap depends on the order: in r²SCAN+rVV10 and on the same k-points, another state, with opposed spins and no net moment, has a gap that is 0.08 eV wider."]}, "run_times": {"this_property": ["Our DFT code, r²SCAN+rVV10 single point with Bader charges (38 atoms, 120 k-points, spin-polarised): 77 s on 16 vCPUs (AMD EPYC)."]}}